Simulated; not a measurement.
{"formula": "Ag3Se2", "space_group": "P-42_1m", "property": "relaxed structure and formation energy", "method": {"name": "r²SCAN", "program": "dft", "known_error": "On compounds other than oxides and halides in our tests, it missed measured formation enthalpies by 0.06 eV per atom and volumes by 1.6% on average. Its competing phases and elements may have used any of our builds. Put on one zero, their energies agreed within 0.13 meV per atom in nine of ten, but about one magnetic run in fifty ended in another state."}, "notes": ["A learned potential took the relaxation's first steps, and DFT finished it. No distortion of lower symmetry was looked for, except any that an order of spins or orbitals brings, so the crystal may be unstable against one.", "The hull is built from a list of measured and predicted phases of these elements, in the same method. Most of those were relaxed by a learned potential and then loosely by DFT, which in a few left the potential's cell as it was.", "In our tests the cohesive energies of 22 transition metals missed by 0.4 eV per atom on average, and a compound carries its elements' errors in proportion.", "The states at the Fermi level are averaged over about 0.1 eV.", "A label such as Ag1 counts that element's sites, in the structure's order.", "The formation energy is relative to fcc Ag and trigonal Se.", "Our list of phases has no other structure of this formula, so none was compared."], "caution": "Some of these results are doubtful; see the notes after them.", "structure": {"cell": {"a": 6.972, "c": 4.74}, "sites": [["Ag", "2a", 0, 0, 0], ["Ag", "4e", 0.1492, 0.6492, 0.255], ["Se", "4e", 0.2703, 0.7703, 0.7452]], "relaxed_in": "r²SCAN", "before_relaxation": {"source": "a guess, made by putting other elements into another crystal's structure, and relaxing or resizing it with learned potentials", "space_group": "P-42_1m", "cell": {"a": 6.997, "c": 4.747}, "sites": [["Ag", "2a", 0, 0, 0], ["Ag", "4e", 0.1477, 0.6477, 0.2549], ["Se", "4e", 0.2674, 0.7674, 0.7448]]}}, "values": {"formation_energy_eV_per_atom": -0.074, "energy_above_hull_meV_per_atom": 50, "cohesive_energy_eV_per_atom": 2.81, "band_gap_eV": 0.0, "states_at_fermi_level_per_eV_per_atom": 0.92, "unenhanced_sommerfeld_coefficient_mJ_per_K2_per_mol_of_atoms": 2.17, "density_g_per_cm3": 6.94, "volume_Å3_per_atom": 23.04, "magnetic_order": "ferromagnetic", "kind_of_order_is_decided_in_this_method": false, "net_moment_μB_per_formula_unit": 0.5, "dimensions_of_bonding": 3, "is_polar": false, "nearest_neighbours_Å": {"Ag–Se": 2.61}, "neighbours": {"Ag1": "4 Se at 2.75 Å and 4 Ag at 2.92 Å", "Ag2": "4 Se (1 at 2.61 and 3 at 2.70 Å) and 3 Ag (2 at 2.92 and 1 at 2.94 Å) [AgSe₄ tetrahedron, angles 104 to 126°]", "Se": "6 Ag (1 at 2.61, 3 at 2.70 and 2 at 2.75 Å)"}, "lowest_mixture_of_other_formulas": [{"formula": "Ag2Se", "space_group": "P2_12_12_1", "share_of_atoms": 0.8, "formation_energy_eV_per_atom": -0.132, "structure_is_from": "the Materials Project"}, {"formula": "AgSe2", "space_group": "Pnnm", "share_of_atoms": 0.2, "formation_energy_eV_per_atom": -0.088, "structure_is_by_analogy": true}], "energy_above_that_mixture_meV_per_atom": 50}, "notes_on_the_results": {"notes": ["Through its 4 Se, Ag1 shares edges with 4 Ag, and corners with 12 Ag (Ag–Se–Ag 111 to 127°). Through its 4 Se, Ag2 shares edges with 3 Ag, and corners with 14 Ag (Ag–Se–Ag 111 to 126°).", "The relaxed crystal is itself among the listed phases, one built by analogy with a form of Cu₃Se₂.", "The magnetic order is undecided, since the lowest states are too close to rank with confidence. DFT often gives a metal weak moments that the real one lacks, so this one's may not be real."]}, "run_times": {"relaxation_and_ground_state": ["The learned potential PET-MAD, first guess at the structure, which DFT may not use (10 atoms): 12 s on 4 vCPUs (AMD EPYC).", "r²SCAN single point, 7 runs (10 atoms): from 11 s (144 k-points, light settings) to 50 s (350 k-points, spin-polarised) on 4 vCPUs, summing to 2.8 min.", "r²SCAN single point, 4 runs (spin-polarised, light settings): from 14 s (20 atoms, 72 k-points) to 27 s (10 atoms, 144 k-points) on 16 vCPUs, summing to 83 s.", "r²SCAN relaxation (10 atoms, 160 k-points, spin-polarised, 4 steps): 17 s on 16 vCPUs (AMD EPYC).", "r²SCAN single point with band energies (10 atoms, 350 k-points, bands at 118 k-points, spin-polarised): 29 s on 16 vCPUs (AMD EPYC).", "Together these used 46 vCPU-minutes."]}}